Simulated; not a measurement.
{"formula": "MgZnSe2", "space_group": "Pna2_1", "property": "point defect", "of": {"defect": "Mg vacancy"}, "method": {"name": "HSE06 supercell at one k-point, with the atoms held where r²SCAN+rVV10 left them after a search in PBEsol, and corrected for its size", "program": "VASP 6.6.1, with our DFT code for the band gap and the permittivities, and pydefect 0.10.1 for the correction", "known_error": "This sort of defect wasn't checked systematically, but donors' levels deeper than 0.1 eV were 0.3 eV from measured ones on average, and anion vacancies' 0.5 eV; it binds localised holes less deeply than our study in r²SCAN, by up to 2 eV in the widest gaps."}, "notes": ["Charges from +4 to −2 were calculated, in a supercell of 48 atoms whose images lie 9.7 Å apart. There, at one mean-value k-point, away from Γ, VASP relaxed 56 defect structures with PBEsol, and then, with r²SCAN+rVV10, the best at each charge that the defect held. A relaxation stops, often at its first step in the second functional, once it is predicted to gain under 4 meV more in the first or 8 meV in the second, and that gain is counted. One that runs out of steps may have up to 50 meV left. The size correction (after Kumagai and Oba) uses a static permittivity of 7.7 to 8.1 by axis.", "The remaining notes are on the crystal's structure and ground state.", "The gap in r²SCAN+rVV10 is typically 20 to 30% too narrow, by our tests."], "caution": "Some of these results are doubtful; see the notes after them.", "structure": {"cell": {"a": 7.081, "b": 8.201, "c": 6.677}, "sites": [["Mg", "4a", 0.0867, 0.1235, 0], ["Zn", "4a", 0.0802, 0.6258, 0.0021], ["Se", "4a", 0.0743, 0.6182, 0.3691], ["Se", "4a", 0.0912, 0.1324, 0.3847]], "relaxed_in": "r²SCAN+rVV10", "starting_structure": "a calculated one from the Alexandria database"}, "values": {"host_band_gap_eV": 3.12, "stable_charges": null, "transition_levels": [{"charges": "+2/-1", "above_valence_band_eV": null, "below_conduction_band_eV": null}, {"charges": "-1/-2", "above_valence_band_eV": 1.21, "below_conduction_band_eV": 1.92}]}, "ground_state": {"method": "r²SCAN+rVV10", "program": "our DFT code", "energy_above_hull_meV_per_atom": 24, "magnetic_order": "none"}, "notes_on_the_results": {"notes": ["VASP then ran HSE06 on five of the defect's structures and on the perfect cell, with the atoms held. Those are the states that were stable in r²SCAN or might become so, and the hybrid hasn't tested any other charge. The valence-band top is the perfect cell's highest level, moved by r²SCAN's step from its k-point to the true top, and the gap of 3.1 eV is HSE06's by our DFT code.", "As the Fermi level rises through the gap, the defect's charge seems to go from +2 to −1, then −2. (+2/−1) isn't settled: at a charge of 0, a further hole may well be held like the one before it, but this method can't show by how much. The charge of +2 may not be stable at all, since the state at a charge of 0 may lie lower. (−1/−2) lies 1.21 eV above the valence-band top and 1.92 eV below the conduction-band bottom.", "Counting from the valence-band top, the study from r²SCAN+rVV10's energies, in the same gap, has (+2/−1) unsettled at 0.63 eV; (−1/−2) at 1.58 eV. That study's energy at a charge of −1 isn't plain r²SCAN's, whose self-interaction tends to spread a carrier. The trapped hole's energy is taken from its orbital, as calculated in the same structure without that carrier. Not all of that study's levels are settled.", "At a charge of −2, its 4 nearest Se (at first 2.56 Å away) move about 0.15 Å inwards. At a charge of −1, with one unpaired electron and 62% of the atoms' spin on one Se, its 4 nearest Se (at first 2.56 Å away) move by up to 0.1 Å outwards and 0.2 Å inwards. At a charge of +2, one Se atom nearby moves 3.2 Å, into the empty site, and then has 3 Se at 2.56 to 2.61 Å.", "With self-interaction taken out, the study in r²SCAN traps a hole 1.58 eV from the valence-band top, at a charge of −1. Methods can differ by half an eV or more on such a carrier, even on one structure.", "At a charge of +1 and 0 at least one starting structure didn't settle, or rearranged the whole cell, and is left out. At a charge of 0 or above, the vacancy's holes can bond the anions around it in many ways. So further starting structures brought those anions together, or moved one towards the empty site. The most promising new structures, if any, were also relaxed in r²SCAN+rVV10, and count where it finds them clearly lower. A still lower one isn't ruled out.", "These further numbers aren't settled. By HSE06's own states, at +3, +2, −1 and −2, (+2/−1) lies 0.88 eV above the valence-band top.", "At a charge of +2 it has in effect become Se on Mg's site beside a vacancy of Se. No barrier to that change was calculated, so a plain vacancy may persist, with other levels. Only the nearest neighbours are listed, so longer bonds may be left out.", "HSE06 often makes so wide a gap too narrow, by a few tenths of an eV or, in the widest, by over 2 eV, so levels may lie further from one edge or both than is given, and one just inside the true gap may be missed."]}, "run_times": {"this_property": ["Our DFT code, r²SCAN single point, 2 runs (16 atoms): 19 s (36 k-points) and 34 s (96 k-points) on 4 vCPUs (AMD EPYC).", "Our DFT code, r²SCAN single point with band energies (16 atoms, 36 k-points, bands at 72 k-points): 19 s on 16 vCPUs (AMD EPYC).", "Our DFT code, r²SCAN single point with band energies (16 atoms, 36 k-points, bands at 5 k-points): 22 s on 4 vCPUs (AMD EPYC).", "Our DFT code, HSE06 single point (16 atoms, 36 k-points): 2.2 min on 16 vCPUs (AMD EPYC).", "Our DFT code, r²SCAN single point with band energies (16 atoms, 54 k-points, bands at 4 k-points): 27 s on 4 vCPUs (AMD EPYC).", "Our DFT code, r²SCAN DFPT Γ-point phonons, permittivity and Born charges with their ground state (16 atoms, 48 k-points, further k-points of its own for the field's response): 2.1 min on 16 vCPUs (AMD EPYC).", "pydefect, finite-size charge corrections, 64 runs: 2 to 8 s each on 4 vCPUs, summing to 2.8 min.", "Its runs, timed or not, include those on the perfect crystal, and the semilocal search for the defect's structures."]}}